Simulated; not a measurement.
{"material": "amorphous Zn₇₄Al₂₆ oxide", "family": "amorphous oxide semiconductors", "design": {"base": "Zn", "second": "Al", "second_percent": 26, "third": null, "third_percent": 0, "fourth": null, "fourth_percent": 0}, "nominal_atomic_percent": {"Al": 12.21, "O": 53.05, "Zn": 34.74}, "method": "One cell of this glass, which learned potentials quenched from the melt and DFT then relaxed. One cell's values scatter about the glass's. Springs kept the hot anions from pairing. So fast a quench leaves more disorder than a real glass has, and the composition may really crystallise or unmix. VASP then calculated the cells in r²SCAN+rVV10 at one k-point, without spin. A cell counts as relaxed if no force is over 0.15 eV/Å. A learned potential proposes how the ions follow a strain or a field, and directions in which it slides are pinned. That can leave one cell's modulus a fifth too high. The moduli are Voigt's averages, an upper bound. Neighbours are counted within 1.32 times the cation's usual distance to its three nearest anions, and their means are over the cations. The mean bond length averages each kind of bond's median. The formation energy is from the elements' crystals and molecules, whose runs had their own cutoff and k-meshes, with no correction. The electrons' responses are plain r²SCAN's. The spectrum is of independent electrons on a finer mesh, with the empty bands raised by HSE06's shift. Tauc's line is fitted where α is 30,000 to 200,000 per cm, and no gap is given where it ends well below the cells' lowest transitions. The index is at 633 nm, from ε∞ in a finite field, with that spectrum's dispersion.", "check_against_measurements": {"summary": "Against measurements on dense films and bulk glasses of oxides and oxynitrides, this method's mean error, and its root-mean-square error in a change, were: density 1% low and 5% (45 cases); Young's modulus 18% low and 21% (29 cases); index 1% high and 3% (34 cases); dielectric constant κ 3% low and 37% (76 cases); Tauc gap 13% low and 23% (31 cases, and 1 with no value). Over amorphous materials of all sorts, they were 1% high and 2% for 50 bond lengths, and 1% high and 13% for 53 coordination numbers. No formation energy or thermal conductivity was compared.", "properties": {"density": {"bar": "met", "least_change_taken_as_resolved": "12%"}, "Young's modulus": {"bar": "missed, with an error in a change of 21% (23% among films), against a bar of 11% and 64% for predicting no change", "least_change_taken_as_resolved": "26%"}, "refractive index": {"bar": "missed, with an error in a change of 4.1% among films, against a bar of 3.5% and 19% for predicting no change", "least_change_taken_as_resolved": "7%"}, "dielectric constant κ": {"bar": "missed, with an error in a change of 37% (45% among films), against a bar of 15% and 90% for predicting no change", "least_change_taken_as_resolved": "57%"}, "mean bond length": {"bar": "missed, with an error in a change of 2.7% among films, against a bar of 2% and 22% for predicting no change", "least_change_taken_as_resolved": "4%"}, "mean coordination number": {"bar": "missed, with an error in a change of 13% (15% among films), against a bar of 10% and 69% for predicting no change", "least_change_taken_as_resolved": "17%"}}}, "atoms_in_the_cell": {"Al": 12, "O": 52, "Zn": 34}, "density_g_per_cm3": 4.716, "youngs_modulus_gpa": 89.474, "mean_coordination": 4.13, "mean_bond_length_angstrom": 1.933, "formation_energy_ev_per_atom": -2.038, "bulk_modulus_gpa": 98.084, "shear_modulus_gpa": 33.189, "failures": [], "structure_from_the_learned_potential": {"cubic_cell_side_angstrom": 10.626, "positions_angstrom": {"Al": [[9.504, 5.967, 8.307], [2.131, 4.151, 7.273], [10.585, 5.979, 0.029], [5.591, 8.269, 1.131], [9.385, 1.031, 0.719], [5.945, 9.619, 4.191], [2.712, 4.903, 1.477], [1.805, 0.174, 0.073], [5.042, 9.567, 8.944], [10.215, 9.652, 6.676], [1.479, 4.503, 3.939], [4.141, 1.41, 5.088]], "O": [[0.346, 0.424, 0.994], [7.425, 4.04, 3.338], [10.192, 7.22, 9.373], [7.473, 10.536, 4.231], [4.475, 10.496, 4.291], [9.708, 8.861, 2.691], [5.179, 5.983, 9.017], [10.047, 10.215, 8.357], [0.736, 3.01, 7.339], [3.965, 8.659, 7.919], [8.692, 1.794, 2.129], [3.149, 7.629, 5.431], [9.557, 6.422, 1.383], [1.952, 9.119, 10.201], [3.069, 0.741, 1.19], [7.041, 7.411, 0.556], [1.746, 1.164, 9.295], [2.182, 8.656, 2.477], [7.117, 4.572, 0.704], [6.132, 8.421, 5.441], [3.698, 2.608, 3.903], [3.52, 3.341, 7.946], [5.534, 5.186, 5.74], [4.372, 7.008, 1.19], [2.86, 0.773, 6.222], [1.653, 6.017, 0.546], [3.175, 5.405, 3.167], [2.057, 5.837, 7.858], [6.704, 8.986, 8.686], [8.915, 8.567, 6.139], [10.104, 5.722, 6.667], [0.222, 3.28, 4.443], [2.338, 4.449, 5.543], [1.516, 3.808, 2.216], [7.798, 6.195, 7.803], [6.451, 3.405, 8.714], [8.388, 2.97, 5.641], [4.02, 4.149, 0.583], [6.121, 9.077, 2.557], [1.041, 8.648, 6.855], [9.725, 4.777, 9.6], [1.67, 0.659, 3.591], [4.897, 9.436, 0.051], [5.539, 2.144, 5.853], [8.332, 10.198, 0.449], [7.52, 0.473, 7.324], [8.301, 6.797, 3.931], [5.933, 1.426, 1.566], [4.837, 0.721, 8.832], [9.098, 1.898, 9.821], [0.856, 6.203, 4.204], [10.187, 0.387, 5.607]], "Zn": [[0.68, 8.731, 8.884], [0.038, 1.693, 8.621], [4.781, 0.819, 0.261], [2.606, 7.208, 3.627], [6.194, 4.956, 7.572], [7.167, 9.214, 6.839], [3.555, 6.834, 8.358], [1.315, 6.708, 6.192], [2.627, 7.793, 0.74], [6.138, 1.785, 7.669], [10.186, 6.983, 3.139], [10.022, 3.796, 6.197], [5.447, 5.55, 0.493], [2.399, 2.13, 2.471], [8.511, 8.83, 4.197], [7.89, 5.658, 2.265], [8.518, 6.578, 5.811], [6.746, 3.033, 1.835], [8.733, 8.341, 0.999], [9.136, 2.945, 3.605], [8.106, 3.619, 9.869], [1.079, 1.52, 5.238], [8.336, 1.048, 5.642], [4.553, 3.801, 9.429], [7.278, 0.22, 2.171], [4.085, 4.346, 4.641], [2.876, 9.364, 6.408], [3.245, 10.226, 2.85], [3.116, 1.442, 8.044], [8.224, 10.511, 9.09], [6.852, 7.146, 9.26], [6.633, 3.561, 5.046], [0.54, 10.045, 2.722], [4.915, 6.997, 5.612]]}}, "structure_relaxed_by_dft": {"cubic_cell_side_angstrom": 10.596, "positions_angstrom": {"Al": [[9.475, 5.954, 8.279], [2.127, 4.135, 7.247], [10.564, 5.95, 0.022], [5.581, 8.233, 1.148], [9.363, 1.031, 0.713], [5.927, 9.598, 4.194], [2.696, 4.881, 1.462], [1.806, 0.175, 0.074], [5.029, 9.532, 8.928], [10.195, 9.626, 6.65], [1.472, 4.498, 3.917], [4.114, 1.413, 5.067]], "O": [[0.349, 0.414, 0.993], [7.394, 4.042, 3.325], [10.15, 7.207, 9.354], [7.448, 10.52, 4.231], [4.452, 10.46, 4.296], [9.675, 8.836, 2.686], [5.155, 5.963, 9.009], [10.028, 10.193, 8.328], [0.749, 2.968, 7.284], [3.982, 8.626, 7.871], [8.671, 1.805, 2.116], [3.142, 7.612, 5.396], [9.539, 6.391, 1.375], [1.979, 9.103, 10.147], [3.062, 0.737, 1.193], [7.027, 7.371, 0.574], [1.749, 1.198, 9.293], [2.159, 8.642, 2.469], [7.094, 4.557, 0.686], [6.126, 8.396, 5.436], [3.676, 2.601, 3.873], [3.524, 3.336, 7.909], [5.515, 5.172, 5.725], [4.36, 6.976, 1.223], [2.854, 0.772, 6.207], [1.663, 6.007, 0.527], [3.154, 5.37, 3.151], [2.04, 5.816, 7.838], [6.698, 8.961, 8.686], [8.898, 8.535, 6.128], [10.078, 5.715, 6.644], [0.21, 3.29, 4.421], [2.324, 4.427, 5.522], [1.477, 3.807, 2.189], [7.77, 6.171, 7.774], [6.428, 3.387, 8.698], [8.358, 2.974, 5.647], [4.002, 4.106, 0.587], [6.111, 9.044, 2.568], [1.05, 8.628, 6.827], [9.713, 4.751, 9.557], [1.661, 0.673, 3.595], [4.88, 9.387, 0.061], [5.515, 2.145, 5.826], [8.311, 10.169, 0.461], [7.495, 0.47, 7.31], [8.264, 6.776, 3.912], [5.912, 1.412, 1.577], [4.83, 0.713, 8.819], [9.068, 1.88, 9.779], [0.856, 6.191, 4.191], [10.163, 0.388, 5.581]], "Zn": [[0.687, 8.7, 8.853], [0.037, 1.676, 8.58], [4.771, 0.814, 0.265], [2.602, 7.184, 3.594], [6.161, 4.934, 7.556], [7.155, 9.181, 6.837], [3.537, 6.816, 8.34], [1.317, 6.702, 6.162], [2.63, 7.783, 0.734], [6.116, 1.781, 7.641], [10.154, 6.958, 3.13], [9.994, 3.803, 6.173], [5.421, 5.519, 0.495], [2.361, 2.129, 2.44], [8.476, 8.805, 4.186], [7.847, 5.662, 2.236], [8.484, 6.554, 5.788], [6.726, 3.021, 1.822], [8.724, 8.312, 0.986], [9.108, 2.962, 3.582], [8.09, 3.605, 9.83], [1.077, 1.548, 5.249], [8.32, 1.055, 5.64], [4.542, 3.758, 9.413], [7.266, 0.214, 2.177], [4.079, 4.329, 4.632], [2.88, 9.347, 6.366], [3.228, 10.204, 2.849], [3.11, 1.435, 8.028], [8.2, 10.484, 9.073], [6.833, 7.115, 9.241], [6.615, 3.55, 5.023], [0.522, 10.029, 2.74], [4.9, 6.983, 5.617]]}}, "run_times": ["melt and quench on the learned potential PET-MAD-S 1.6 (with VASP's single points, to correct its pressure), 6 runs (98 to 100 atoms): 3,116 to 4,545 s each on 16 vCPUs (AMD EPYC, Intel Xeon).", "r²SCAN+rVV10 relaxation in VASP, 6 runs (98 to 100 atoms): 551 to 1,178 s each on 16 vCPUs (AMD EPYC, Intel Xeon).", "r²SCAN response to a field in VASP, 4 runs (98 to 100 atoms): 1,215 to 2,514 s each on 16 vCPUs (AMD EPYC, Intel Xeon).", "r²SCAN response to a field in VASP (again, by damped steps, as the Born charges had missed their sum rule) (100 atoms): 2,980 s on 16 vCPUs (AMD EPYC).", "r²SCAN+rVV10 force constants in VASP, 4 runs (98 to 100 atoms): 1,378 to 1,771 s each on 16 vCPUs (AMD EPYC).", "r²SCAN+rVV10 elastic constants in VASP, 6 runs (98 to 100 atoms): 1,895 to 3,147 s each on 16 vCPUs (AMD EPYC, Intel Xeon).", "HSE06 levels in VASP, 4 runs (98 to 100 atoms): 292 to 341 s each on 16 vCPUs (AMD EPYC, Intel Xeon).", "r²SCAN optical spectrum in VASP, 4 runs (98 to 100 atoms): 1,070 to 1,717 s each on 16 vCPUs (AMD EPYC, Intel Xeon)."]}